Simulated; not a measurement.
{"film": "amorphous In–Zn oxide (In:Zn = 5:1)", "defect": "a proton", "series": "Protons in whole cells of amorphous In–Ga–Zn oxides, from film to film", "method": "Plane-wave PAW DFT in our DFT code, at the one k-point (¼, ¼, ¼) and at the film's own fixed lattice. r²SCAN found the structures, with the middle of a smooth cutoff at 330 eV in the searches and then at 540 eV. HSE06, DD-PBE0 and HISS are single points at those structures, at 510 eV. DD-PBE0 has 1/ε∞ = 0.244 of exact exchange, by the film's calculated ε∞, and HISS is a double range-separated hybrid. An even number of electrons was relaxed without spin, and then tested for a lower magnetic state in r²SCAN, but not in the hybrids. \"HSE06, relaxed\" has each structure converged again in HSE06. The search alone was at the k-point (½, ½, ½). A site is named by the metals about its O in the perfect film. The proton was relaxed from three starts on every O, and from more on the lower ones, with no anneal of the film. The hydride was relaxed in holes throughout the cell, and again about the lowest. A minimum or a hop wasn't kept if its atoms that move over 0.5 Å are 20 or more, and form a chain across the cell, and so join their own images. A glass can relax for good when it's disturbed. So at low or limiting minima the defect was undone and the film relaxed, and any gain of over 0.05 eV was added back there, and at each minimum that is nearer to that film than to the first. That test can miss a gain, so a low site may still owe some of its depth to one. It can also find a gain that a form hadn't taken, which puts that form too high. H⁻ was also searched at a few single sites of the same cell, at (¼, ¼, ¼) and with its hops. The lowest of those forms count too where, after tests for a chain and for a gain, they lie clearly under the others in r²SCAN or in a hybrid's single point. At −1, H was also searched throughout the cell as a hydroxyl beside two electrons that metals trap, mostly by drawing two metals together as the O between them made way. That search was at (¼, ¼, ¼), and passed over any form whose undoing left the glass itself lower. Each such form has its own correction for images. It had no hops, so how fast it arises is unknown. Hops between those minima were then tried in rounds, the likeliest to carry the flow first, by nudged elastic bands or from guessed saddles, and each saddle was converged and relaxed down both sides. It gets the lesser of their gains, and lies no lower than either. A converged elastic band also joins its own ends, at its top, and a low one that failed to was run longer, with twice the images. A band can step over a narrow saddle or a gain, or pass through a minimum or a hop that spans the cell, and so may join its ends too low. The search paired only minima whose O lie within 3.5 Å in the perfect film, and tried at most two hops between two O. But the film can shift two O together, so a last stage also allowed pairs whose O lie further apart, and any hop that was guessed to be low. It tried those that were likely to lower the way across, in up to six rounds. The long-range barrier is the top of the lowest way that was found from a site to its own periodic image, over the cell's lowest site, without the zero-point energy. The diffusivity D is that of one defect in equilibrium on the whole periodic network, as the mean of three axes. The search aims at the lowest way in any direction, so D is often that of one channel, which repeats from cell to cell. Rates are from harmonic transition-state theory with quantum modes and no thermal expansion, times Skodje and Truhlar's tunnelling factor for a parabolic barrier. A prefactor is one saddle's rate divided by exp(−barrier/kT), so it includes the zero-point energy, which the barrier leaves out. Every method's rate has r²SCAN's prefactor, in which any other mode within 15 cm⁻¹ of zero counts as 15. The modes are the whole cell's, at the search's settings. A site's share of the time includes its vibrations' free energy, and a rate from the lowest site counts only for that site's share. Only the sites and saddles that matter most were converged at 540 eV, and have their own hybrids and modes. The rest keep the search's energies, moved as those moved on average, though a hybrid can reorder them by a few tenths of an eV. A linear fit of ours, of the hybrids' energies to interatomic distances, then picked any further minima of charge +1 that a hybrid might put under the lowest, and up to three of those were converged too. One was passed over if it lay in another relaxed film, or if its own or a neighbour's undoing showed a gain in r²SCAN, or by that fit one of over half its depth in a hybrid. No value is the fit's. It also picked saddles to converge, where their assumed heights made a hybrid's way across seem too low or too high. A step's free energy is never taken as lower than that of either end. Where unconverged minima more than halved D in that way, the weightiest were converged too. A missed hop would make D too low, and a missed deeper site too high. A real film also has rarer and deeper sites than one cell, and other defects that trap, so fewer defects should move more slowly there. A formation energy has the Fermi level at the same method's conduction edge, with the atoms at rest, counts O from ½O₂ and H from ½H₂, and has Kumagai and Oba's correction for a charge's images, as the mean over the cell's converged structures at that charge. The level is the Fermi level at which the lowest forms that were found at the two charges tie, wherever they lie in the cell. It's counted from that edge, so one in the gap is negative. D at the edge is for the Fermi level at the conduction edge, if the proton freely becomes the cell's lowest hydride or, where that was searched, its lowest hydroxyl beside two trapped electrons, which are assumed not to move. It counts H's own three modes in each. A hydride can in fact hop, which may raise it by several decades where the (+1/−1) level is in the gap, while a lower form at −1 would lower it. In, Ga and Zn count as bonded to O within 2.65, 2.35 and 2.5 Å, and to H within 2.45, 2.2 and 2.25. A bond to O is broken or made if it passes that by 0.15 Å on both sides.", "film's_making": "The film is modelled by 7 cubic, periodic and stoichiometric cells of 174 atoms, with no surface and no hydrogen of their own. A learned potential cooled each from a melt, at 30 K/ps from 1,900 to 700 K, at no pressure. Most compositions were cooled more slowly, but those like this one then tend to crystallise. 1 more of this film's cells was dropped for beginning to crystallise. r²SCAN relaxed the cells to zero pressure, though a cube keeps a shear stress of about 1 GPa, and aged them: it put a vacancy (neutral, and +2) or a proton at each O, or a hydride beside each metal atom, relaxed, undid that and relaxed again, and kept any form that was over 0.04 eV lower with no O–O or metal–metal bond. A wider search can still find lower ones. A sputtered or ALD film isn't made so, and its structure may differ.", "known_errors": "In six cells of different compositions, r²SCAN's search went on with more starts at every O and about 70% more hops, but within its limits on which minima it pairs. That moved the barrier by at most 0.04 eV (3%), and D at 300 °C by at most 0.4 of a decade. An anneal by a learned potential, of 32 ps at up to 900 K, then led to a deeper site in two, by 0.12 and 0.18 eV (9 and 15% of the barrier, and about a decade in D), or in all six, by up to 0.5, if changes that span the cell count. In 14 cells the lowest site and the two weightiest saddles were converged again in a cell eight times as large, in r²SCAN at the lower cutoff and with no new search. The heights of 27 saddles moved by 0.12 eV (root mean square; 9% of the mean barrier), and by up to 0.3, while 1 didn't converge. None of those cells was of lowered density. Some of a site's depth in a hybrid may be a gain of the film's that r²SCAN lacks. The remaining tests were of single hops in such films. At the full cutoff and with opposite finite differences, 12 hops' r²SCAN prefactors moved by 0.08 of a decade (root mean square; 20%), but the harmonic approximation itself wasn't tested. At the same structures, 31 r²SCAN barriers differed in VASP by 0.05 eV (root mean square; 6%). Against the RPA at the same structures, 36 barriers of defects with H were on average 12% lower in r²SCAN, and 7 to 8% in HSE06 and DD-PBE0, while HISS's scattered by 12%. For 24 of bare vacancies, the root mean square difference was 5% in HSE06 and DD-PBE0, 10% in r²SCAN and 14% in HISS.", "lab_check": "For H⁺ in crystalline In₂O₃, HSE06's diffusivity at 450 °C was 6 times the measured one, within our bar of 30 times, but its activation energy was 44% (0.21 eV) too high, which misses our bar of 25%. In amorphous InGaZnO₄, HSE06's diffusivity (a geometric mean of eight cells) was off from four measured ones by a factor of 12 (from the logarithms' root mean square), within the bar of 30, being about 12 times too low at 100 °C and 19 times too high at 400. Its activation energy was 54% (0.44 eV) over the slope through those four, which misses the bar of 25%, and the other methods' were 46 to 68% over. The search was widened after the first comparison, in which HSE06 had a factor of 14 and 61%. The four are from one study, by way of a later paper's figure, of films rich in H whose ratio we took to be 1:1:1, and don't lie on one line: deuterium's slope up to 200 °C is 0.89 eV, and H's from 300 °C is 1.29. In crystalline ZnO, where we set no bar as measured slopes disagree, HSE06's diffusivity at 300 °C was about 85 times two measured ones, which traps may lower. Models of films' anneals and transistors' drift that were built on like calculations have missed their tests against measurements.", "cell": {"name": "cell 1", "atoms": "In60 Zn12 O102", "side_Å": 13.3, "film's_density_g/cm³": 6.63, "defects_per_cm³": "4e+20"}, "search": "456 relaxations and 450 tried hops gave 381 minima and 269 saddles that were kept. Of those, 7 sites and 7 tops were converged at 540 eV and kept, which in r²SCAN at 300 °C have 93% of the defect's time and 61% of the resistance. The main ones are given.", "lowest_sites": [{"site": "O 120 (In3)", "hydrogen": [{"nearest_O_Å": 0.99, "next_O_Å": 1.88, "between_those_O_Å": 2.83, "nearest_O's_metals": "In at 2.26 Å (6 O), In at 2.32 Å (5 O), In at 2.41 Å (6 O)", "Bader_charge_e": 0.61}], "film's_change": {"furthest_move": "Zn by 0.52 Å", "move_over_0.5_Å": "1 Zn", "bonds_made": "1 Zn–O"}, "over_the_lowest_eV": {"r²SCAN": 0.0, "HSE06": 0.05, "DD-PBE0": 0.04, "HISS": 0.19, "HSE06, relaxed": 0.04}, "share_of_the_defect's_time_in_r²SCAN": {"100 °C": "65%", "400 °C": "44%"}}, {"site": "O 120 (In3)", "hydrogen": [{"nearest_O_Å": 0.988, "next_O_Å": 1.9, "between_those_O_Å": 2.84, "nearest_O's_metals": "In at 2.26 Å (6 O), In at 2.32 Å (5 O), In at 2.42 Å (6 O)", "Bader_charge_e": 0.61}], "film's_change": {"furthest_move": "O by 0.30 Å"}, "over_the_lowest_eV": {"r²SCAN": 0.04, "HSE06": 0.08, "DD-PBE0": 0.08, "HISS": 0.21, "HSE06, relaxed": 0.08}, "share_of_the_defect's_time_in_r²SCAN": {"100 °C": "30%", "400 °C": "39%"}}, {"site": "O 154 (In3)", "hydrogen": [{"nearest_O_Å": 1.003, "next_O_Å": 1.69, "between_those_O_Å": 2.68, "nearest_O's_metals": "In at 2.21 Å (6 O), In at 2.22 Å (5 O), In at 2.31 Å (6 O)", "Bader_charge_e": 0.62}], "film's_change": {"furthest_move": "In by 0.63 Å", "move_over_0.5_Å": "1 In and 1 Zn", "bonds_broken": "1 In–O", "bonds_made": "1 In–O and 1 Zn–O"}, "over_the_lowest_eV": {"r²SCAN": 0.07, "HSE06": 0.0, "DD-PBE0": 0.0, "HISS": 0.0, "HSE06, relaxed": 0.0}, "share_of_the_defect's_time_in_r²SCAN": {"100 °C": "0%", "400 °C": "0%"}}], "lowest_way_across_in_r²SCAN": {"steps": 14, "sites": "O 138 (In2Zn2), O 120 (In3), O 95 (In3), O 126 (In3), O 79 (In4), O 89 (In3), O 138 (In2Zn2)"}, "limiting_steps": [{"step": "the proton moves to another O", "top": "a saddle", "sites": ["In3", "In3"], "H_moves_Å": 1.67, "film's_change": {"furthest_move": "In by 0.73 Å", "move_over_0.5_Å": "1 In", "bonds_made": "1 In–O"}, "hydrogen": [{"nearest_O_Å": 1.136, "next_O_Å": 1.34, "between_those_O_Å": 2.39, "nearest_O's_metals": "In at 2.05 Å (5 O), In at 2.17 Å (4 O), In at 2.17 Å (6 O)", "Bader_charge_e": 0.59}], "atoms_within_3.5_Å_of_the_moving_H_xyz": "H 0.00 0.00 0.00; O 0.64 0.94 -0.02; O -1.15 -0.62 -0.30; In -1.01 1.23 -1.40; In 0.42 1.19 2.00; In -0.05 -1.91 -1.70; O 0.27 -0.10 -2.64; O 1.47 -0.63 2.15; O 2.10 -1.37 -1.03; In 2.61 0.64 -0.86; O 0.05 -3.01 0.13; In -1.84 -2.46 0.72; In 1.99 -2.38 0.87", "imaginary_wavenumber_cm⁻¹": 682, "over_the_lowest_site_eV": {"r²SCAN": 1.14, "HSE06": 1.15, "DD-PBE0": 1.16, "HISS": 1.3, "HSE06, relaxed": 1.15}, "prefactor_from_r²SCAN's_lowest_site_THz": {"100 °C": 16.0, "200 °C": 8.7, "300 °C": 5.9, "400 °C": 4.6}, "share_of_the_network's_resistance_in_r²SCAN": {"100 °C": "18%", "400 °C": "25%"}, "sets_the_barrier_in": ["HISS"]}, {"step": "the proton turns on its O", "top": "a saddle", "sites": ["In3"], "H_moves_Å": 2.6, "film's_change": {"furthest_move": "O by 0.75 Å", "move_over_0.5_Å": "2 O", "bonds_broken": "1 In–O"}, "hydrogen": [{"nearest_O_Å": 0.962, "next_O_Å": 2.46, "between_those_O_Å": 3.1, "nearest_O's_metals": "In at 2.04 Å (5 O), In at 2.14 Å (6 O)", "Bader_charge_e": 0.55}], "atoms_within_3.5_Å_of_the_moving_H_xyz": "H 0.00 0.00 0.00; O -0.71 0.61 0.21; In 2.00 -0.71 -1.09; In -1.15 0.13 2.14; O 2.34 0.31 0.69; O 0.66 -2.30 -0.75; In -2.38 0.20 -1.07; O -0.02 -1.60 2.36; O -1.18 -1.07 -2.39; O 1.33 0.56 -2.55; O -2.77 -1.57 -0.05; O -1.76 1.98 -1.89; O 0.08 1.66 2.96; In -1.54 -2.82 -1.38", "imaginary_wavenumber_cm⁻¹": 325, "over_the_lowest_site_eV": {"r²SCAN": 1.13, "HSE06": 1.17, "DD-PBE0": 1.17, "HISS": 1.3, "HSE06, relaxed": 1.16}, "prefactor_from_r²SCAN's_lowest_site_THz": {"100 °C": 10.0, "200 °C": 9.9, "300 °C": 10.0, "400 °C": 10.0}, "share_of_the_network's_resistance_in_r²SCAN": {"100 °C": "17%", "400 °C": "9%"}, "sets_the_barrier_in": ["HSE06", "DD-PBE0", "HSE06, relaxed"]}, {"step": "the proton moves to another O", "top": "a saddle", "sites": ["In3", "In2Zn2"], "H_moves_Å": 1.61, "film's_change": {"furthest_move": "O by 0.56 Å", "move_over_0.5_Å": "1 O", "bonds_broken": "2 In–O and 1 Zn–O", "bonds_made": "2 In–O"}, "hydrogen": [{"nearest_O_Å": 1.215, "next_O_Å": 1.25, "between_those_O_Å": 2.46, "nearest_O's_metals": "In at 2.13 Å (4 O), In at 2.18 Å (5 O), In at 2.29 Å (5 O)", "Bader_charge_e": 0.6}], "atoms_within_3.5_Å_of_the_moving_H_xyz": "H 0.00 0.00 0.00; O -1.00 0.67 -0.19; O 0.92 -0.81 0.24; Zn 1.11 -1.22 -1.66; In -1.96 -0.80 1.11; Zn 1.90 0.35 1.66; In -1.24 0.83 -2.30; O 0.83 0.54 -2.57; In -0.96 2.47 1.24; O -1.48 0.72 2.52; O 0.95 2.10 2.14; In 0.90 -2.73 1.44; O -0.37 -2.55 -1.99; O -0.96 -2.20 2.27; O 0.28 3.29 -0.34; O -3.24 -1.21 -0.41", "imaginary_wavenumber_cm⁻¹": 946, "over_the_lowest_site_eV": {"r²SCAN": 1.16, "HSE06": 1.16, "DD-PBE0": 1.16, "HISS": 1.3, "HSE06, relaxed": 1.14}, "prefactor_from_r²SCAN's_lowest_site_THz": {"100 °C": 48.0, "200 °C": 21.0, "300 °C": 13.0, "400 °C": 9.1}, "share_of_the_network's_resistance_in_r²SCAN": {"100 °C": "10%", "400 °C": "13%"}, "sets_the_barrier_in": ["r²SCAN"]}], "long-range_barrier_eV": {"r²SCAN": 1.16, "HSE06": 1.17, "DD-PBE0": 1.17, "HISS": 1.3, "HSE06, relaxed": 1.16}, "its_range_across_methods": {"eV": 0.15, "percent_of_their_mean": 12}, "that_barrier_plus_the_lowest_site's_formation_energy_eV": {"r²SCAN": -0.52, "HSE06": -0.38, "DD-PBE0": -0.1, "HISS": 0.01, "HSE06, relaxed": -0.34}, "level_(+1/−1)_between_the_lowest_forms,_with_H⁻_alone_at_−1,_from_the_conduction_edge_eV": {"r²SCAN": 1.35, "HSE06": 1.22, "DD-PBE0": 0.93, "HISS": 0.85, "HSE06, relaxed": 1.16}, "that_level_with_the_lower_of_H⁻_and_a_hydroxyl_beside_two_trapped_electrons_eV": {"r²SCAN": 0.97, "HSE06": 0.84, "DD-PBE0": 0.55, "HISS": 0.62, "HSE06, relaxed": 0.78}, "methods_agree_on_that_one's_sign": true, "note_on_it": "In r²SCAN it rests on a shallow trap, whose electrons the band may take in a larger cell.", "diffusivity": {"100 °C": {"log10_of_D_in_cm²/s": {"r²SCAN": -17.4, "HSE06": -17.1, "DD-PBE0": -17.1, "HISS": -18.2, "HSE06, relaxed": -17.0}, "range_in_decades": 1.1, "log10_of_D_at_the_edge": "the same", "proton's_over_deuteron's_in_r²SCAN": 2.0}, "200 °C": {"log10_of_D_in_cm²/s": {"r²SCAN": -14.2, "HSE06": -14.0, "DD-PBE0": -14.0, "HISS": -14.6, "HSE06, relaxed": -13.9}, "range_in_decades": 0.7, "log10_of_D_at_the_edge": "the same", "proton's_over_deuteron's_in_r²SCAN": 1.9}, "300 °C": {"log10_of_D_in_cm²/s": {"r²SCAN": -12.2, "HSE06": -12.0, "DD-PBE0": -12.0, "HISS": -12.3, "HSE06, relaxed": -11.9}, "range_in_decades": 0.4, "log10_of_D_at_the_edge": "the same", "proton's_over_deuteron's_in_r²SCAN": 1.8}, "400 °C": {"log10_of_D_in_cm²/s": {"r²SCAN": -10.7, "HSE06": -10.5, "DD-PBE0": -10.6, "HISS": -10.7, "HSE06, relaxed": -10.5}, "range_in_decades": 0.2, "log10_of_D_at_the_edge": "the same", "proton's_over_deuteron's_in_r²SCAN": 1.6}}, "Arrhenius_fit_of_D": {"activation_energy_eV": {"r²SCAN": 1.11, "HSE06": 1.09, "DD-PBE0": 1.09, "HISS": 1.23, "HSE06, relaxed": 1.08}, "log10_of_D0_in_cm²/s": {"r²SCAN": -2.4, "HSE06": -2.4, "DD-PBE0": -2.4, "HISS": -1.5, "HSE06, relaxed": -2.4}}, "notes": ["In the search, the defect was undone at 68 minima of charge +1, and the film gained under 0.05 eV at each.", "Of the minima that the fit picked, 1 was passed over for a likely gain of the film's, which wasn't added back."], "run_times": ["rough r²SCAN relaxations of a search, in our DFT code (174 atoms): 25 s on 8 vCPUs (AMD EPYC).", "rough r²SCAN searches for saddles, from guesses or nudged elastic bands, with their descents, in our DFT code, 150 runs (175 atoms): 16 to 134 s each on one H200.", "rough r²SCAN relaxations of a search, in our DFT code, 73 runs (174 atoms): 7 to 19 s each on one H200.", "r²SCAN relaxation and single point, in our DFT code, 7 runs (175 atoms): 14 to 25 s each on one H200.", "single points in HSE06, DD-PBE0, HISS, with the search for lower states, in our DFT code, 14 runs (175 atoms): 38 to 55 s each on one H200.", "HSE06 relaxation and single point, in our DFT code, 7 runs (175 atoms): 20 to 31 s each on one H200.", "the whole cell's rough r²SCAN force constants, by finite differences, in our DFT code, 14 runs (175 atoms): 129 to 201 s each on one H200.", "r²SCAN saddle search and single point, in our DFT code, 7 runs (175 atoms): 14 to 18 s each on one H200.", "HSE06 saddle search and single point, in our DFT code, 7 runs (175 atoms): 33 to 43 s each on one H200.", "the molecule H₂ in each method, in our DFT code (2 atoms): 63 s on one H200."]}